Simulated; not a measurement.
{"formula": "Nb3CrRu2", "space_group": "P4/mmm", "property": "relaxed structure and formation energy", "method": {"name": "r²SCAN", "program": "dft", "known_error": "On alloys and other crystals with few anions or none in our tests, it missed measured formation enthalpies by 0.05 eV per atom and volumes by 1.5% on average. Its competing phases and elements may have used any of our builds. Put on one zero, their energies agreed within 0.13 meV per atom in nine of ten, but about one magnetic run in fifty ended in another state."}, "notes": ["A learned potential took the relaxation's first steps, and DFT finished it. No distortion of lower symmetry was looked for, except any that an order of spins or orbitals brings, so the crystal may be unstable against one.", "The hull is built from a list of measured and predicted phases of these elements, in the same method. Most of those were relaxed by a learned potential and then loosely by DFT, which in a few left the potential's cell as it was.", "In our tests the cohesive energies of 22 transition metals missed by 0.4 eV per atom on average, and a compound carries its elements' errors in proportion.", "The states at the Fermi level are averaged over about 0.1 eV.", "A label such as Nb1 counts that element's sites, in the structure's order.", "The formation energy is relative to bcc Nb, antiferromagnetic bcc Cr and hcp Ru.", "Our list of phases has no other structure of this formula, so none was compared.", "r²SCAN puts the magnetic metals Cr, Fe and Co too low in energy beside many of their compounds, so one that has been made can seem unstable, most of all where that element is among its competing phases. In our tests, the formation energies of CoSb, Co₂P, Zr₂Co, HfCo₂, FeGe, FeSi and Cr₃Si lay about 0.1 to 0.2 eV per atom above measured ones, but those of Pt's alloys with Cr or Fe (CrPt₃, FePt, FePt₃ and Fe₃Pt) lay about as far below."], "structure": {"cell": {"a": 3.124, "c": 9.463}, "sites": [["Nb", "1a", 0, 0, 0], ["Nb", "2g", 0, 0, 0.3434], ["Cr", "1d", 0.5, 0.5, 0.5], ["Ru", "2h", 0.5, 0.5, 0.1666]], "relaxed_in": "r²SCAN", "before_relaxation": {"source": "a guess, made by putting other elements into a known structure and scaling its cell", "space_group": "P4/mmm", "cell": {"a": 3.121, "c": 9.499}, "sites": [["Nb", "1a", 0, 0, 0], ["Nb", "2g", 0, 0, 0.3456], ["Cr", "1d", 0.5, 0.5, 0.5], ["Ru", "2h", 0.5, 0.5, 0.1704]]}}, "values": {"formation_energy_eV_per_atom": -0.183, "energy_above_hull_meV_per_atom": 58, "cohesive_energy_eV_per_atom": 6.08, "band_gap_eV": 0.0, "states_at_fermi_level_per_eV_per_atom": 0.55, "unenhanced_sommerfeld_coefficient_mJ_per_K2_per_mol_of_atoms": 1.31, "density_g_per_cm3": 9.58, "volume_Å3_per_atom": 15.39, "magnetic_order": "none", "dimensions_of_bonding": 3, "is_polar": false, "nearest_neighbours_Å": {"Nb–Cr": 2.66, "Nb–Ru": 2.71}, "neighbours": {"Nb1": "8 Ru at 2.71 Å and 6 Nb (4 at 3.12 and 2 at 3.25 Å)", "Nb2": "4 Cr at 2.66 Å, 4 Ru at 2.77 Å and 6 Nb (1 at 2.96, 4 at 3.12 and 1 at 3.25 Å)", "Cr": "8 Nb at 2.66 Å, 4 Cr at 3.12 Å and 2 Ru at 3.16 Å", "Ru": "8 Nb (4 at 2.71 and 4 at 2.77 Å), 5 Ru (4 at 3.12 and 1 at 3.15 Å) and 1 Cr at 3.16 Å"}, "lowest_mixture_of_other_formulas": [{"formula": "Nb2Ru", "space_group": "P-3m1", "share_of_atoms": 0.5, "formation_energy_eV_per_atom": -0.275, "structure_is_from": "OQMD"}, {"formula": "NbRu", "space_group": "Immm", "share_of_atoms": 0.333, "formation_energy_eV_per_atom": -0.309, "structure_is_by_analogy": true}, {"formula": "Cr", "share_of_atoms": 0.167}], "energy_above_that_mixture_meV_per_atom": 58}, "notes_on_the_results": {"notes": ["No lower state came from starting with parallel or opposed spins."]}, "run_times": {"relaxation_and_ground_state": ["The learned potential PET-OMat, first guess at the structure, which DFT may not use (6 atoms): 8 s on 4 vCPUs (AMD EPYC).", "r²SCAN single point, 26 runs: from 4 s (6 atoms, 486 k-points, light settings) to 60 s (12 atoms, 200 k-points, spin-polarised, light settings) on 4 vCPUs (Intel Xeon), summing to 8.0 min.", "r²SCAN single point, 4 runs (spin-polarised, light settings): from 16 s (12 atoms, 200 k-points) to 46 s (24 atoms, 192 k-points) on 16 vCPUs (Intel Xeon), summing to 1.9 min.", "r²SCAN relaxation (6 atoms, 392 k-points, 6 steps): 9 s on 4 vCPUs (Intel Xeon).", "r²SCAN relaxation (6 atoms, 968 k-points, 5 steps): 5 s on 16 vCPUs (AMD EPYC).", "r²SCAN single point with band energies (6 atoms, 486 k-points, bands at 234 k-points): 11 s on 4 vCPUs (Intel Xeon).", "Together these used 65 vCPU-minutes."]}}